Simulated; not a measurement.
{"formula": "MgRh4Zn5", "space_group": "C2/m", "property": "electric field gradients and quadrupole couplings", "method": {"name": "r²SCAN", "program": "dft", "known_error": "In our tests on 74 crystals, 83 quadrupole couplings of various elements lay typically 10% from the measured ones, and within 25% four times in five, though small ones can be far off."}, "notes": ["The gradients are for atoms at rest. Vzz is the tensor's principal value of largest size. A coupling is the size of eQVzz/h, for the isotope's tabulated quadrupole moment Q (Stone, IAEA, INDC(NDS)-0833, 2021). A site's number counts its element's sites in the structure's order."], "caution": "Some of these results are doubtful; see the notes after them.", "structure": {"cell": {"a": 12.888, "b": 4.236, "c": 5.217, "beta": 106.73}, "sites": [["Mg", "2a", 0, 0, 0], ["Rh", "4i", 0.2024, 0, 0.3061], ["Rh", "4i", 0.4038, 0, 0.1356], ["Zn", "2c", 0, 0, 0.5], ["Zn", "4i", 0.2054, 0, 0.8109], ["Zn", "4i", 0.3953, 0, 0.6255]], "relaxed_in": "r²SCAN", "starting_structure": "a calculated one from the Alexandria database"}, "values": {"sites": {"Mg": {"Vzz_1e21_V_per_m2": 0.79, "asymmetry": 0.39, "isotope": "25Mg", "quadrupole_coupling_size_MHz": 3.8, "highest_NQR_line_MHz": 1.11}, "Rh1": {"Vzz_1e21_V_per_m2": 2.66, "asymmetry": 0.44}, "Rh2": {"Vzz_1e21_V_per_m2": -1.54, "asymmetry": 0.06}, "Zn1": {"Vzz_1e21_V_per_m2": 1.92, "asymmetry": 0.83, "Vzz_axis": "at 50° to its shortest bond (to Mg)", "isotope": "67Zn", "quadrupole_coupling_size_MHz": 5.65, "highest_NQR_line_MHz": 1.54}, "Zn2": {"Vzz_1e21_V_per_m2": 2.01, "asymmetry": 0.13, "Vzz_axis": "along its bonds to Rh and Zn", "isotope": "67Zn", "quadrupole_coupling_size_MHz": 5.93, "highest_NQR_line_MHz": 1.77}, "Zn3": {"Vzz_1e21_V_per_m2": -2.13, "asymmetry": 0.54, "Vzz_axis": "towards a neighbouring Rh", "isotope": "67Zn", "quadrupole_coupling_size_MHz": 6.28, "highest_NQR_line_MHz": 1.79}}}, "ground_state": {"method": "r²SCAN", "program": "dft", "energy_above_hull_meV_per_atom": 18, "magnetic_order": "none"}, "notes_on_the_results": {"notes": ["At Mg, Rh1 and Rh2, a coarser mesh of k-points may change the gradient by up to a quarter, or by 0.04 × 10²¹ V/m² where it is small.", "Where the asymmetry is near 1, Vzz's sign and axis say little."]}, "run_times": {"this_property": ["r²SCAN single point with electric field gradients, 2 runs (10 atoms): 26 s (1,500 k-points) and 61 s (3,456 k-points) on 16 vCPUs (AMD EPYC)."]}}